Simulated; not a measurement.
{"formula": "Lu2O3", "space_group": "Ia-3", "property": "infrared spectrum", "method": {"name": "r²SCAN, from the harmonic vibrations at Γ and the Born charges", "program": "dft", "known_error": "In our tests of r²SCAN on 200 measured infrared and Raman lines of 41 crystals, half of the frequencies were within 1.6% and nine in ten within 7%, soft ones worst, but no intensity was compared with a measurement."}, "notes": ["By symmetry, the optical modes are 4Ag + 4Eg + 14Tg, seen in Raman spectra alone; 16Tu, seen in infrared spectra alone; and 5Au + 5Eu, seen in neither.", "The lines are at their harmonic, transverse frequencies. Stability away from Γ wasn't calculated. Only some are described one by one, mostly the strongest. Intensities are areas, averaged over directions and for a mole of the formula as it's written. A relative one has the largest as 100, and is null where symmetry forbids the line. Only the main shares of the kinetic energy are given. A line with no motion named may still stretch bonds.", "The remaining notes are on the crystal's structure and ground state.", "The gap in r²SCAN is typically 20 to 30% too narrow, by our tests."], "caution": "The crystal's structure or ground state is in some doubt; see the notes after the results.", "structure": {"cell": {"a": 10.358}, "sites": [["Lu", "8a", 0, 0, 0], ["Lu", "24d", 0.2831, 0, 0.25], ["O", "48e", 0.0975, 0.1417, 0.6298]], "relaxed_in": "r²SCAN", "starting_structure": "a calculated one from the Materials Project"}, "values": {"infrared_active_lines": 16, "strongest_line_cm-1": 286, "its_intensity_km_per_mol": 1664, "total_intensity_km_per_mol": 3669, "highest_polar_longitudinal_frequency_cm-1": 617, "lines": [{"frequency_cm-1": 83, "symmetry": "Au", "relative_intensity": null, "raman_active": false, "kinetic_energy": "Lu 97%"}, {"frequency_cm-1": 286, "symmetry": "Tu", "relative_intensity": 100, "raman_active": false, "kinetic_energy": "O 91%", "motion": "stretches Lu–O"}, {"frequency_cm-1": 320, "symmetry": "Tu", "relative_intensity": 17, "raman_active": false, "kinetic_energy": "O 94%", "motion": "stretches Lu–O"}, {"frequency_cm-1": 335, "symmetry": "Tu", "relative_intensity": 26, "raman_active": false, "kinetic_energy": "O 96%", "motion": "stretches Lu–O"}, {"frequency_cm-1": 372, "symmetry": "Tu", "relative_intensity": 60, "raman_active": false, "kinetic_energy": "O 95%", "motion": "stretches Lu–O"}, {"frequency_cm-1": 483, "symmetry": "Tu", "relative_intensity": 3, "raman_active": false, "kinetic_energy": "O 99%", "motion": "stretches Lu–O"}, {"frequency_cm-1": 572, "symmetry": "Tu", "relative_intensity": 9, "raman_active": false, "kinetic_energy": "O 98%", "motion": "stretches Lu–O"}, {"frequency_cm-1": 615, "symmetry": "Tg", "relative_intensity": null, "raman_active": true, "kinetic_energy": "O 98%", "motion": "stretches Lu–O"}], "all_absorbing_lines_cm-1": [89, 113, 123, 130, 143, 179, 216, 286, 320, 335, 364, 372, 429, 483, 513, 572], "their_relative_intensities": [0, 0, 0, 0, 0, 0, 0, 100, 17, 26, 1, 60, 2, 3, 0, 9]}, "measured": ["The measured highest Raman-active phonon that isn't an LO mode is 612 cm⁻¹, by Raman scattering (quoted by Abrashev et al., Journal of Applied Physics, 2014).", "A measured frequency includes anharmonicity, which a harmonic one leaves out, and a mode that the measurement doesn't see can lie higher."], "ground_state": {"method": "r²SCAN", "program": "dft", "energy_above_hull_meV_per_atom": 0, "magnetic_order": "none"}, "notes_on_the_results": {"notes": ["The Born charges, as means over directions and each element's atoms, are 3.61 for Lu and −2.41 for O. A flat surface's strongest phonon polariton, at which the permittivity is −1, lies at 520 cm⁻¹.", "The remaining notes are on the crystal's structure and ground state.", "Learned potentials relaxed some other structures of this formula and put them higher, and DFT didn't calculate them, so one may still be lower."]}, "run_times": {"this_property": ["r²SCAN DFPT Γ-point phonons, permittivity and Born charges with their ground state (40 atoms, 3×3×3 k-mesh): 38 min on 16 vCPUs (Intel Xeon)."]}}